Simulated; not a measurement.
{"material": "amorphous SiO₂/largely crystalline HfO₂ with an oxide layer of 75% Tc and 25% Ge", "family": "dipole layers between amorphous silica and largely crystalline hafnia", "design": {"dopant": "Ge", "codopant": "Tc", "share": 75}, "added_cations_1e14_per_cm2": {"Ge": 1.81, "Tc": 5.44}, "method": "Learned potentials made this structure. NEP89 quenched the two films, and PET-MAD relaxed them, and then, with every mass set to 25 u, melted the middle of the stack at 5000 K, held it at 3200 K for 4.5 ps, cooled it to 1400 K in 9 ps and then to 100 K, and relaxed it. r²SCAN at 500 eV (PAW, Γ point, dipole correction) then relaxed it for up to 12 steps, towards 0.12 eV/Å. Atoms tagged 0 stayed where the potentials put them, and those tagged 2 moved as one body. The undoped stacks' and crystalline oxides' values were calculated beforehand in the DFT code, with the same PAW files. A threshold shift is the vacuum step of a blank, which is the same stack with a layer of HfO₂, less this stack's. In trials with Tc alone, no chain of bonds joined the silica to the hafnia in 8 of 11 cells. The shift of such a cell is that of two separate faces with the oxide between them, and not of a bonded gate stack.", "check_against_measurements": "This method missed its check: for six elements, differences between mean shifts were 0.32 V off, where 0.25 was allowed and predicting no change gives 0.44. That supports a large change's direction, and not its size. The other quantities are unchecked. No measured shift was compared for Ge. No measured shift was compared for Tc.", "limits": "There is no silicon channel, gate metal or fixed charge, and the layer was put at the interface by hand. The potentials have no explicit long-range electrostatics. PET-MAD's energies favour large dipoles more than r²SCAN's do, so it probably exaggerates differences between layers. The slab's free faces can set its gap. The melt's height is fixed by an assumed volume for each oxide, which the added thickness mostly repeats.", "note": "This is one small glass. Its step scatters from glass to glass by 0.6 to 1.2 V, depending on the layer, so only the mean of many is a prediction. A state's shares are as the DFT code divides it among the atoms, and another division would give other shares.", "zero_of_the_shifts": "The blank only adds HfO₂ to HfO₂, which should shift nothing, yet its vacuum step lies 0.26 ± 0.05 V from that of the stack with no layer, for an unknown cause. So the zero of these shifts is unsure by about that much, and those from the blank were mostly more negative than the measured ones.", "r2SCAN": {"vacuum_step_hafnia_less_silica_eV": -0.28, "slab_gap_eV": 0.269, "highest_filled_state_shares": {"O": 0.95, "Si": 0.0, "Hf": 0.05, "Tc": 0.0, "Ge": 0.0}, "lowest_empty_state_shares": {"O": 0.47, "Si": 0.0, "Hf": 0.02, "Tc": 0.5, "Ge": 0.01}, "threshold_shift_V": -1.015, "largest_force_left_eV_per_angstrom": 0.258, "dopants": {"Ge": {"effective_coordination_number": 3.97, "oxygen_bond_angstrom": 1.749, "share_of_its_oxygens_on_Si": 0.29, "share_of_its_oxygens_on_Hf": 0.29}, "Tc": {"effective_coordination_number": 4.02, "oxygen_bond_angstrom": 1.729, "share_of_its_oxygens_on_Si": 0.0, "share_of_its_oxygens_on_Hf": 0.5}}, "Si_O_Si_bridges": 47, "oxygens_on_one_Si": 2, "O_O_bonds": 0}, "structure_from_the_learned_potentials": {"cell_angstrom": [10.5, 10.5, 32.0], "elements": "O O Si O O O O Si O O O Si O O O Si O Si Si O O O O O O O Si O Si Si O O O Si O O Si O Si O Si O O O O Si O O Si O Si O O O O Si O O Si O O Si Si O O Si Si O Si Si O O O O Hf O O O O O O O O O Hf Hf O Hf Hf O O Hf O Hf O O O Hf O Hf Hf O O O O O O Hf Hf O O O Hf Hf O O Hf O Hf O O Hf O O O Hf O O O O Hf Hf O Hf O O O Hf O O O O Hf Hf O O O O O O O O Tc O O O O O Tc Ge O O O O O O Ge O O Tc Tc O Tc O O O Tc", "tags": "100010011000011001001011001001101010111110011001111100111000010011110011221211122212221211122112112121212221221112121211222212211112221121112121111111111111111111111111111111111", "positions_angstrom": [[6.406, 9.037, 10.122], [10.329, 9.98, 5.682], [3.38, 1.358, 6.386], [6.757, 5.049, 8.58], [0.631, 9.268, 10.216], [6.169, 8.656, 5.882], [4.841, 9.188, 8.065], [3.47, 9.262, 12.015], [5.479, 5.371, 12.956], [3.032, 5.545, 5.457], [8.821, 7.913, 5.758], [7.364, 7.682, 6.426], [7.902, 3.769, 6.61], [8.422, 7.29, 10.326], [3.482, 1.935, 10.713], [0.332, 0.782, 6.501], [10.494, 8.426, 7.791], [4.318, 2.044, 9.339], [10.331, 9.633, 8.88], [9.469, 2.91, 8.607], [9.063, 4.023, 10.872], [4.723, 3.605, 9.207], [5.28, 6.154, 10.515], [5.473, 0.891, 9.488], [10.488, 4.592, 6.902], [1.016, 7.548, 5.492], [10.245, 3.413, 9.96], [3.54, 8.05, 6.12], [9.413, 3.357, 7.046], [5.487, 6.776, 12.064], [0.404, 1.451, 13.886], [0.295, 0.471, 8.104], [0.482, 2.38, 11.042], [10.304, 8.426, 6.16], [4.335, 7.905, 12.422], [1.853, 0.997, 6.065], [0.344, 9.113, 11.8], [5.281, 7.954, 16.509], [3.696, 1.828, 12.317], [10.308, 3.76, 13.137], [0.772, 2.523, 12.686], [9.912, 2.078, 6.178], [6.963, 6.157, 6.122], [6.412, 3.89, 11.002], [0.838, 4.514, 9.384], [3.625, 4.202, 6.224], [1.872, 6.428, 7.623], [1.878, 9.014, 12.368], [7.757, 8.475, 9.445], [3.807, 9.478, 10.436], [5.755, 4.73, 9.805], [10.426, 6.991, 16.435], [3.558, 1.579, 7.992], [3.666, 2.724, 5.534], [4.989, 2.678, 12.872], [5.113, 9.797, 9.525], [3.831, 0.228, 12.708], [4.324, 0.111, 5.918], [2.386, 6.914, 6.139], [5.187, 4.408, 6.591], [7.48, 7.823, 8.025], [8.478, 7.163, 11.943], [4.714, 9.126, 6.463], [2.556, 3.998, 7.447], [9.9, 7.889, 12.304], [8.898, 4.213, 12.477], [6.062, 3.872, 12.578], [2.376, 2.596, 12.888], [6.7, 4.818, 6.968], [1.29, 4.928, 7.859], [8.705, 5.769, 12.661], [8.763, 9.736, 9.286], [6.368, 5.725, 26.478], [1.118, 8.479, 24.718], [6.366, 8.799, 21.169], [1.11, 5.751, 24.526], [7.901, 7.667, 21.504], [3.138, 9.742, 22.848], [2.474, 5.998, 20.695], [4.622, 8.481, 24.706], [4.621, 0.506, 24.521], [6.369, 0.475, 26.474], [9.704, 9.363, 19.238], [2.866, 5.726, 26.472], [9.871, 9.599, 25.015], [8.116, 1.762, 26.111], [2.959, 7.083, 22.978], [8.117, 7.011, 26.108], [1.414, 2.717, 22.342], [2.673, 4.513, 22.882], [3.703, 0.252, 17.916], [4.618, 1.764, 26.105], [4.617, 3.229, 24.716], [4.61, 0.702, 22.385], [6.067, 4.54, 22.835], [9.868, 8.164, 26.543], [4.715, 4.571, 20.665], [6.323, 3.36, 21.19], [6.366, 8.166, 26.53], [4.398, 5.658, 22.397], [4.618, 7.016, 26.1], [1.174, 9.783, 17.121], [6.366, 2.916, 26.539], [6.678, 3.013, 19.07], [1.114, 3.227, 24.715], [9.865, 5.722, 26.478], [8.124, 8.476, 24.718], [5.164, 1.439, 18.779], [9.863, 4.346, 25.008], [9.865, 2.914, 26.536], [7.592, 5.246, 20.566], [10.424, 4.4, 22.533], [8.464, 0.967, 22.522], [2.865, 4.347, 25.008], [6.506, 1.767, 22.459], [2.871, 8.165, 26.529], [3.109, 8.419, 21.434], [9.871, 0.473, 26.487], [1.274, 6.132, 22.373], [8.403, 3.134, 21.583], [2.866, 2.915, 26.535], [2.871, 9.598, 25.004], [8.124, 0.5, 24.53], [4.619, 5.751, 24.522], [10.289, 1.623, 22.304], [1.116, 1.762, 26.107], [2.872, 0.474, 26.472], [1.052, 8.126, 21.624], [9.278, 1.636, 19.532], [6.256, 9.74, 22.881], [6.237, 3.788, 17.273], [6.368, 4.347, 25.01], [8.114, 3.222, 24.715], [1.115, 7.013, 26.107], [8.24, 8.524, 17.132], [4.575, 9.883, 20.704], [8.115, 5.75, 24.526], [9.594, 8.582, 21.278], [8.187, 7.09, 14.877], [9.564, 9.669, 22.895], [1.114, 0.504, 24.526], [9.86, 4.22, 19.494], [6.375, 9.598, 25.004], [3.048, 4.431, 19.554], [4.754, 4.584, 15.988], [6.056, 1.686, 16.708], [6.327, 8.123, 19.074], [4.958, 7.367, 21.451], [6.87, 5.783, 17.474], [4.282, 3.189, 18.162], [7.562, 3.538, 13.164], [4.335, 6.285, 18.474], [8.634, 0.25, 18.906], [2.22, 4.828, 17.628], [9.96, 6.34, 21.215], [2.591, 2.698, 15.819], [8.1, 10.236, 20.879], [8.058, 0.908, 14.463], [9.212, 7.987, 15.847], [9.615, 0.305, 13.921], [2.298, 5.214, 14.916], [3.071, 1.856, 22.724], [6.848, 0.206, 18.801], [2.51, 8.545, 19.272], [9.954, 9.38, 14.902], [9.852, 10.345, 12.246], [7.719, 1.623, 16.048], [8.82, 0.673, 17.098], [1.444, 0.578, 19.541], [9.183, 4.684, 20.936], [5.717, 7.069, 17.862], [4.846, 1.949, 20.635], [2.176, 10.034, 18.446], [1.854, 3.234, 20.465], [6.925, 7.529, 12.35], [7.896, 3.344, 16.221], [2.989, 4.293, 16.127]]}, "structure_after_r2SCAN": {"cell_angstrom": [10.5, 10.5, 32.0], "elements": "O O Si O O O O Si O O O Si O O O Si O Si Si O O O O O O O Si O Si Si O O O Si O O Si O Si O Si O O O O Si O O Si O Si O O O O Si O O Si O O Si Si O O Si Si O Si Si O O O O Hf O O O O O O O O O Hf Hf O Hf Hf O O Hf O Hf O O O Hf O Hf Hf O O O O O O Hf Hf O O O Hf Hf O O Hf O Hf O O Hf O O O Hf O O O O Hf Hf O Hf O O O Hf O O O O Hf Hf O O O O O O O O Tc O O O O O Tc Ge O O O O O O Ge O O Tc Tc O Tc O O O Tc", "tags": "100010011000011001001011001001101010111110011001111100111000010011110011221211122212221211122112112121212221221112121211222212211112221121112121111111111111111111111111111111111", "positions_angstrom": [[6.429, 9.02, 10.125], [10.329, 9.98, 5.682], [3.38, 1.358, 6.386], [6.757, 5.049, 8.58], [0.686, 9.25, 10.178], [6.169, 8.656, 5.882], [4.841, 9.188, 8.065], [3.556, 9.265, 12.027], [5.578, 5.357, 12.957], [3.032, 5.545, 5.457], [8.821, 7.913, 5.758], [7.364, 7.682, 6.426], [7.902, 3.769, 6.61], [8.448, 7.262, 10.316], [3.567, 1.889, 10.714], [0.332, 0.782, 6.501], [10.494, 8.426, 7.791], [4.356, 2.032, 9.321], [10.331, 9.633, 8.88], [9.469, 2.91, 8.607], [9.115, 4.026, 10.888], [4.723, 3.605, 9.207], [5.327, 6.145, 10.535], [5.527, 0.888, 9.433], [10.488, 4.592, 6.902], [1.016, 7.548, 5.492], [10.272, 3.42, 9.95], [3.54, 8.05, 6.12], [9.413, 3.357, 7.046], [5.562, 6.767, 12.078], [0.708, 1.497, 13.834], [0.295, 0.471, 8.104], [0.571, 2.415, 11.014], [10.304, 8.426, 6.16], [4.431, 7.917, 12.434], [1.853, 0.997, 6.065], [0.45, 9.073, 11.763], [6.32, 8.152, 16.292], [3.795, 1.843, 12.319], [10.411, 3.779, 13.126], [0.93, 2.604, 12.637], [9.912, 2.078, 6.178], [6.963, 6.157, 6.122], [6.464, 3.874, 10.989], [0.844, 4.537, 9.38], [3.625, 4.202, 6.224], [1.872, 6.428, 7.623], [1.971, 8.956, 12.334], [7.776, 8.453, 9.45], [3.869, 9.497, 10.45], [5.773, 4.718, 9.814], [11.636, 7.327, 16.629], [3.558, 1.579, 7.992], [3.666, 2.724, 5.534], [5.113, 2.645, 12.868], [5.155, 9.797, 9.514], [3.86, 0.241, 12.731], [4.324, 0.111, 5.918], [2.386, 6.914, 6.139], [5.187, 4.408, 6.591], [7.48, 7.823, 8.025], [8.54, 7.149, 11.934], [4.714, 9.126, 6.463], [2.556, 3.998, 7.447], [9.962, 7.883, 12.264], [8.985, 4.217, 12.495], [6.158, 3.858, 12.577], [2.532, 2.744, 12.823], [6.7, 4.818, 6.968], [1.29, 4.928, 7.859], [8.759, 5.771, 12.685], [8.776, 9.723, 9.317], [7.666, 6.308, 26.523], [2.416, 9.062, 24.762], [7.54, 9.496, 20.993], [2.408, 6.335, 24.571], [9.086, 8.358, 20.892], [4.423, 10.362, 22.855], [3.443, 6.371, 20.673], [5.92, 9.064, 24.75], [5.918, 1.089, 24.565], [7.666, 1.058, 26.518], [10.918, 9.924, 19.156], [4.164, 6.31, 26.516], [11.169, 10.182, 25.06], [9.414, 2.345, 26.155], [4.198, 7.694, 22.921], [9.415, 7.594, 26.152], [2.653, 3.253, 22.525], [3.984, 5.128, 22.92], [4.852, 0.692, 17.915], [5.916, 2.347, 26.149], [5.915, 3.813, 24.76], [5.849, 1.373, 22.486], [7.356, 5.162, 22.853], [11.166, 8.747, 26.587], [5.949, 5.254, 20.675], [7.548, 3.979, 21.207], [7.664, 8.75, 26.574], [5.7, 6.298, 22.436], [5.916, 7.599, 26.144], [2.376, 10.141, 17.066], [7.664, 3.499, 26.584], [7.823, 3.336, 19.152], [2.412, 3.81, 24.759], [11.163, 6.305, 26.523], [9.422, 9.059, 24.762], [6.237, 1.77, 19.086], [11.161, 4.929, 25.052], [11.162, 3.497, 26.58], [8.845, 5.83, 20.58], [11.691, 4.935, 22.65], [9.692, 1.566, 22.604], [4.162, 4.93, 25.052], [7.764, 2.389, 22.494], [4.169, 8.749, 26.573], [4.307, 9.076, 21.449], [11.169, 1.057, 26.531], [2.515, 6.709, 22.42], [9.674, 3.701, 21.599], [4.163, 3.498, 26.579], [4.169, 10.182, 25.048], [9.421, 1.083, 24.574], [5.917, 6.334, 24.567], [11.509, 2.189, 22.451], [2.414, 2.346, 26.151], [4.17, 1.058, 26.516], [2.299, 8.704, 21.529], [10.519, 2.188, 19.287], [7.543, 10.32, 22.789], [7.219, 4.069, 17.372], [7.666, 4.93, 25.054], [9.412, 3.806, 24.76], [2.413, 7.596, 26.151], [9.234, 8.53, 17.26], [5.754, 10.679, 20.589], [9.413, 6.333, 24.57], [10.835, 9.163, 21.299], [9.398, 6.828, 15.156], [10.777, 10.18, 22.93], [2.411, 1.087, 24.57], [11.277, 5.009, 19.745], [7.672, 10.182, 25.049], [4.191, 4.821, 19.691], [5.696, 4.668, 16.015], [6.943, 1.903, 16.971], [7.008, 8.576, 18.932], [6.17, 8.071, 21.446], [7.722, 6.067, 17.654], [5.39, 3.528, 18.32], [7.654, 3.52, 13.164], [5.099, 6.69, 18.274], [9.793, 0.74, 18.939], [3.204, 4.884, 17.771], [11.008, 7.001, 21.646], [3.662, 2.634, 16.107], [9.526, 10.93, 20.905], [8.508, 0.848, 14.608], [10.24, 8.0, 16.005], [10.016, 0.273, 13.944], [3.17, 5.049, 15.057], [4.334, 2.468, 22.98], [7.982, 0.515, 19.139], [3.764, 9.016, 19.268], [10.625, 9.416, 14.894], [10.033, 10.338, 12.26], [8.436, 1.802, 16.081], [9.624, 0.91, 17.133], [2.591, 1.007, 19.494], [10.404, 5.316, 21.122], [6.558, 7.407, 17.777], [5.96, 2.68, 20.823], [3.341, 10.464, 18.405], [3.108, 3.556, 20.622], [6.999, 7.523, 12.369], [8.741, 3.504, 16.133], [3.967, 4.272, 16.305]]}, "run_times": ["melt and quench of 2 cells with the learned potential PET-MAD, 64 runs (177 atoms): 2,318 to 9,558 s each on 4 vCPUs (AMD EPYC, Intel Xeon).", "r²SCAN relaxation, 124 runs (177 atoms): 171 to 2,116 s each on 16 vCPUs (AMD EPYC, Intel Xeon).", "HSE06 single point, 3 runs (177 atoms): 938 to 993 s each on 16 vCPUs (AMD EPYC)."]}